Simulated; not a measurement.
{"series": "The residual resistivity of amorphous Ti–W–N with about 40 at.% N", "what_changes": "the share of W, in place of Ti", "about": "These values are gathered from the members' own records, and the series may have further members that aren't given here. A pair of members is compared in the methods that have both. The methods disagree on it if two put it in opposite orders, each by more than any stated margin, and it's otherwise too close to tell if one is within that margin. Signs are counted likewise. A percentage is null where the mean size is within the margin. Agreement between methods doesn't show that they're right.", "quantities": [{"quantity": "the residual resistivity, in µΩ·cm", "methods_and_checks": ["The Kubo–Greenwood formula on plane-wave DFT in VASP, with our own extrapolation from an added scattering rate η to none, in three glasses of about 140 atoms that a learned potential quenched, with their atoms at rest after relaxations by a learned potential and then PBEsol. The cells' scatter leaves a value unsure by several per cent or more, in all the methods alike, so close members' order is unsure. We haven't tested the size of the glass's cell, or the speed of its quench. This method missed its lab check on glasses. r²SCAN (or PBEsol, for one with moments) was off by a factor of 1.5 on average, where our limit for passing is 1.35, against the measured resistivities of 14 amorphous alloys of transition metals with Si, Al or N. It was too low for 12 of them, and sevenfold too low for the richest in Si. It also put two of Ti with Si in the wrong order, among three pairs that differ only in composition. All were of two elements, only one had N, and none had Cu, Ru, Rh, Ir, B, C, O or two transition metals."], "members": [{"member": "12.1 at.% W", "note": "A glass began to crystallise in its first quench, and was cooled again faster.", "r²SCAN": 231.0, "PBEsol": 215.0, "LDA": 213.0}, {"member": "24.3 at.% W", "note": "Its elements have begun to part, on the scale of the whole cell, so the value may depend on the cell's size. A glass began to crystallise in its first quench, and was cooled again faster.", "r²SCAN": 232.0, "PBEsol": 216.0, "LDA": 213.0}, {"member": "35.7 at.% W", "note": "Its elements have begun to part, on the scale of the whole cell, so the value may depend on the cell's size.", "r²SCAN": 241.0, "PBEsol": 225.0, "LDA": 222.0}], "agreement": {"margin": 10.0, "all methods": {"on_each_member's_sign": {"agree": 3, "disagree": 0}, "on_each_pair's_order": {"agree": 0, "disagree": 0, "too_close_to_tell": 3}}, "PBEsol against r²SCAN": {"on_each_member's_sign": {"agree": 3, "disagree": 0}, "on_each_pair's_order": {"agree": 0, "disagree": 0, "too_close_to_tell": 3}, "mean_difference": -16.0, "mean_absolute_difference_as_percent_of_the_mean_size": 6.8, "mean_absolute_difference_in_changes_between_members_as_percent_of_their_mean_size": null}, "LDA against r²SCAN": {"on_each_member's_sign": {"agree": 3, "disagree": 0}, "on_each_pair's_order": {"agree": 0, "disagree": 0, "too_close_to_tell": 3}, "mean_difference": -18.7, "mean_absolute_difference_as_percent_of_the_mean_size": 8.0, "mean_absolute_difference_in_changes_between_members_as_percent_of_their_mean_size": null}}}]}